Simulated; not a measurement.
{"formula": "LiBiSeS", "space_group": "R3m", "property": "electric field gradients and quadrupole couplings", "method": {"name": "r²SCAN", "program": "dft", "known_error": "In our tests on 74 crystals, 83 quadrupole couplings of various elements lay typically 10% from the measured ones, and within 25% four times in five, though small ones can be far off."}, "notes": ["The gradients are for atoms at rest. Vzz is the tensor's principal value of largest size. A coupling is the size of eQVzz/h, for the isotope's tabulated quadrupole moment Q (Stone, IAEA, INDC(NDS)-0833, 2021, and for Bi arXiv:2503.19488). The gradients are calculated with harder PAW data than usual, which can change the gradients at elements other than Bi by about a tenth.", "Spin–orbit coupling is left out, which can move the gradients at and beside Bi. In our tests it moved some heavy elements' by next to nothing, and Bi's in Bi₂Se₃ by over half.", "The remaining notes are on the crystal's structure and ground state.", "Without spin–orbit coupling, the gap in r²SCAN of a compound of Pb, Bi or Po can be far wider than the real one, as it is in PbTe and Bi₂Te₃.", "With spin–orbit coupling a gap in r²SCAN is usually too narrow, so it needn't be nearer the real one than the gap without."], "structure": {"cell": {"a": 4.038, "c": 19.473}, "sites": [["Li", "3a", 0, 0, 0], ["Bi", "3a", 0, 0, 0.4891], ["Se", "3a", 0, 0, 0.2453], ["S", "3a", 0, 0, 0.7372]], "relaxed_in": "r²SCAN", "starting_structure": "a calculated one from the Open Quantum Materials Database"}, "values": {"sites": {"Li": {"Vzz_1e21_V_per_m2": 0.023, "asymmetry": 0.0, "isotope": "7Li", "quadrupole_coupling_size_MHz": 0.022, "highest_NQR_line_MHz": 0.011}, "Bi": {"Vzz_1e21_V_per_m2": 3.37, "asymmetry": 0.0, "Vzz_axis": "along c", "isotope": "209Bi", "quadrupole_coupling_size_MHz": 34.4, "highest_NQR_line_MHz": 5.73}, "Se": {"Vzz_1e21_V_per_m2": 3.45, "asymmetry": 0.0}, "S": {"Vzz_1e21_V_per_m2": 0.043, "asymmetry": 0.0, "isotope": "33S", "quadrupole_coupling_size_MHz": 0.072, "highest_NQR_line_MHz": 0.036}}}, "ground_state": {"method": "r²SCAN", "program": "dft", "energy_above_hull_meV_per_atom": 10, "magnetic_order": "none"}, "notes_on_the_results": {"notes": ["By Löwdin's projections, Bi's p orbital along the axis of Vzz holds 0.72 electrons, and the two across it 0.74 each on average. These counts move charge from anions to cations, so they compare only between sites with like neighbours, and to about 0.03 electron. In our tests an imbalance of under 0.2 electron followed the gradient poorly."]}, "run_times": {"this_property": ["r²SCAN single point with electric field gradients (4 atoms, 500 k-points, 800 eV cutoff): 19 s on 4 vCPUs (Intel Xeon).", "r²SCAN single point (4 atoms, 500 k-points): 5 s on 4 vCPUs (AMD EPYC).", "Together these used 96 vCPU-seconds."]}}